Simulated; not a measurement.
{"formula": "K2Co(SeO4)2·2H2O", "space_group": "P-1", "property": "Bader charges", "method": {"name": "r²SCAN+U (U = 2.3 eV on Co), with Bader's analysis of the density", "program": "our DFT code", "known_error": "In our tests on over 100 crystals, our DFT code's and VASP's mean charges of an element differed by 0.01 e in the median, and by about 0.3 e at most, in perchlorates, where our DFT code's match a calculation with all the electrons."}, "notes": ["Sites are numbered by element in the order of the structure's list, and are given only where an element's atoms differ by 0.05 e or more.", "A Bader charge is not an oxidation state: in a salt it's usually smaller, and in an alloy it also counts how the atoms share the space.", "Our own script averages the atoms' charges, and gives any maximum of the density on a bond between two like atoms of a non-metal or metalloid to those atoms.", "The remaining notes are on the crystal's structure and ground state.", "In our tests on oxides, the gap in r²SCAN with a U missed measured ones by 0.5 eV on average, and was about as often too wide as too narrow.", "r²SCAN+U can choose the wrong magnetic order, or give one to a crystal that really has none."], "values": {"mean_charges_e": {"K": 0.89, "Co": 1.49, "H": 0.63, "Se": 2.95, "O": -1.17}, "charges_of_unlike_sites_e": {"O1": -1.24, "O2": -1.17, "O3": -1.15, "O4": -1.16, "O5": -1.14}, "mean_basin_volumes_Å3": {"K": 19.5, "Co": 9.3, "H": 1.8, "Se": 8.4, "O": 16.5}}, "structure": {"cell": {"a": 5.56, "b": 6.56, "c": 7.462, "alpha": 111.35, "beta": 96.77, "gamma": 105.18}, "sites": [["K", "2i", 0.2732, 0.6796, 0.2637], ["Co", "1a", 0, 0, 0], ["H", "2i", 0.1388, 0.9853, 0.6896], ["H", "2i", 0.1484, 0.1508, 0.3884], ["Se", "2i", 0.3673, 0.6957, 0.7748], ["O", "2i", 0.0288, 0.0047, 0.2871], ["O", "2i", 0.1547, 0.7291, 0.9136], ["O", "2i", 0.2661, 0.4263, 0.6128], ["O", "2i", 0.3574, 0.2574, 0.0784], ["O", "2i", 0.4013, 0.8781, 0.6683]], "relaxed_in": "r²SCAN+U (U = 2.3 eV on Co)", "starting_structure": "a measured one from the Crystallography Open Database"}, "ground_state": {"method": "r²SCAN+U", "program": "our DFT code", "energy_above_hull_meV_per_atom": 0, "magnetic_order": "antiferromagnetic"}, "run_times": {"this_property": ["Our DFT code, r²SCAN+U single point with Bader charges (38 atoms, 100 k-points, spin-polarised): 78 s on 16 vCPUs (AMD EPYC)."]}}